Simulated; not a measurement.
{"formula": "Mg30NbVO32", "space_group": "P4/mmm", "property": "band gap", "method": {"name": "HSE06, without phonons or spin–orbit coupling", "program": "dft", "known_error": "In our tests on 44 magnetic insulators of 3d metals, HSE06 missed the measured gap, mostly an edge of absorption, by 0.7 eV on average, and was usually too wide."}, "notes": ["Whether the gap is direct is left open, since the calculated cell is nearly 32 copies of a smaller one, whose bands it folds together.", "An atomic sphere holds only a third to three quarters of a 4d or 5d ion's spin.", "The remaining notes are on the crystal's structure and ground state.", "r²SCAN+U can choose the wrong magnetic order, or give one to a crystal that really has none."], "caution": "Some of these results are doubtful; see the notes after them.", "values": {"band_gap_eV": 2.17, "gap_type": null, "least_direct_gap_eV": null, "sizes_of_the_largest_moments_within_atomic_spheres_μB": {"V": 2.23, "Nb": 1.44}}, "structure": {"cell": {"a": 8.457, "c": 8.454}, "sites": [["Mg", "1a", 0, 0, 0], ["Mg", "1c", 0.5, 0.5, 0], ["Mg", "2e", 0, 0.5, 0.5], ["Mg", "2f", 0, 0.5, 0], ["Mg", "4j", 0.2502, 0.2502, 0], ["Mg", "4k", 0.2515, 0.2515, 0.5], ["Mg", "8s", 0.252, 0, 0.248], ["Mg", "8t", 0.2497, 0.5, 0.2494], ["Nb", "1b", 0, 0, 0.5], ["V", "1d", 0.5, 0.5, 0.5], ["O", "2g", 0, 0, 0.2375], ["O", "2h", 0.5, 0.5, 0.2454], ["O", "4i", 0, 0.5, 0.2478], ["O", "4l", 0.2515, 0, 0], ["O", "4m", 0.2622, 0, 0.5], ["O", "4n", 0.25, 0.5, 0], ["O", "4o", 0.2469, 0.5, 0.5], ["O", "8r", 0.25, 0.25, 0.2503]], "relaxed_in": "r²SCAN+U (U = 1 eV on V)", "starting_structure": "a calculated one from the Materials Project"}, "ground_state": {"method": "r²SCAN+U", "program": "dft", "energy_above_hull_meV_per_atom": 50, "band_gap_eV": 1.46, "magnetic_order": "ferrimagnetic"}, "notes_on_the_results": {"notes": ["HSE06 can hold up moments and open a false gap in a compound of a 4d or 5d metal that is really a metal, as many ruthenates and molybdates are.", "The remaining notes are on the crystal's structure and ground state.", "The lowest calculated mixture of competing phases rests on the fitted energy of V, with which that metal's compounds are usually off by 0.1 eV for each of its atoms, and seldom by over 0.3. Alloys and other metal-rich compounds of V are left out in r²SCAN+U, and one of them might lower the mixture."]}, "run_times": {"this_property": ["HSE06 single point with band energies (64 atoms, 8 k-points, bands at 2 k-points, spin-polarised): 49 s on 32 vCPUs (Intel Xeon)."]}}